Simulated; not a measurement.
{"formula": "C19H25NO8", "space_group": "P1", "property": "refractive index and optical absorption", "method": {"name": "r²SCAN+rVV10 by independent particles, moved to HSE06's gap, without excitons, local fields, phonons or spin–orbit coupling", "program": "dft", "known_error": "In our tests on three crystals of molecules or rare-gas atoms the refractive index was 6 to 9% too high, partly because their relaxed cells are denser than the measured ones."}, "notes": ["Local fields, which are strong in a molecule or a molecular ion, would lower the index most along its bonds, and can halve the birefringence, though they hardly changed a carbonate's.", "The onsets rest on HSE06's gap, which is too narrow in such crystals, and leave out excitons, which lower a real edge and so take back much of that error, or reverse it. In our two tests, that gap lay 0.3 and 0.4 eV above the measured edge of absorption.", "Coordinates of k are in the reciprocal axes of the conventional cell.", "The remaining notes are on the crystal's structure and ground state.", "In a crystal of molecules, the gap in r²SCAN+rVV10 was typically 35 to 45% narrower than by G₀W₀ in our tests."], "caution": "The crystal's structure or ground state is in some doubt; see the notes after the results.", "structure": {"cell": {"a": 5.02, "b": 9.727, "c": 9.954, "alpha": 84.44, "beta": 77.35, "gamma": 88.75}, "sites": [["C", "1a", 0, 0, 0], ["C", "1a", -0.0089, 0.4732, 0.7015], ["C", "1a", 0.0118, 0.7809, 0.3247], ["C", "1a", 0.1334, 0.7497, 0.645], ["C", "1a", 0.1728, 0.5278, 0.7697], ["C", "1a", 0.1509, 0.1845, 0.2882], ["C", "1a", 0.2427, 0.6668, 0.742], ["C", "1a", 0.2234, 0.5542, 0.2914], ["C", "1a", 0.3372, 0.3078, 0.277], ["C", "1a", 0.4225, 0.7332, 0.8167], ["C", "1a", 0.4741, 0.2958, 0.3994], ["C", "1a", 0.5378, 0.3218, 0.1378], ["C", "1a", 0.6694, 0.7069, 0.9916], ["C", "1a", 0.643, 0.1427, 0.7137], ["C", "1a", 0.8381, 0.7869, 0.4715], ["C", "1a", 0.8809, 0.557, 0.6053], ["C", "1a", 0.905, 0.8856, 0.2246], ["C", "1a", 0.9165, 0.3257, 0.739], ["C", "1a", 0.9523, 0.6962, 0.5757], ["H", "1a", 0.0529, 0.1, 0.0267], ["H", "1a", 0.0175, 0.1704, 0.3911], ["H", "1a", 0.1247, 0.9792, 0.9005], ["H", "1a", 0.0231, 0.1991, 0.2127], ["H", "1a", 0.1893, 0.8581, 0.6259], ["H", "1a", 0.2241, 0.8086, 0.3205], ["H", "1a", 0.2541, 0.4617, 0.8449], ["H", "1a", 0.2761, 0.0921, 0.2703], ["H", "1a", 0.324, 0.3108, 0.4944], ["H", "1a", 0.4284, 0.3416, 0.0543], ["H", "1a", 0.5434, 0.77, 1.0658], ["H", "1a", 0.6402, 0.3687, 0.3877], ["H", "1a", 0.5562, 0.1913, 0.4088], ["H", "1a", 0.4908, 0.1248, 0.655], ["H", "1a", 0.5543, 0.1264, 0.8239], ["H", "1a", 0.6309, 0.7549, 0.4712], ["H", "1a", 0.7583, 0.621, 0.0446], ["H", "1a", 0.6838, 0.4048, 0.1315], ["H", "1a", 0.6504, 0.2253, 0.1235], ["H", "1a", 0.7353, 0.5139, 0.5549], ["H", "1a", 0.8269, 0.7698, 0.9221], ["H", "1a", 0.7835, 0.9974, 0.9997], ["H", "1a", 0.8271, 0.8938, 0.4971], ["H", "1a", 0.8176, 0.0741, 0.6884], ["H", "1a", 0.8303, 0.6016, 0.2829], ["O", "1a", 0.0168, 0.2497, 0.8187], ["O", "1a", 0.067, 0.8929, 0.0987], ["O", "1a", 0.1445, 0.4255, 0.2827], ["O", "1a", 0.4901, 0.8538, 0.7933], ["O", "1a", 0.4475, 0.5887, 0.3065], ["O", "1a", 0.5, 0.6464, 0.9136], ["O", "1a", 0.7027, 0.9557, 0.2563], ["O", "1a", 0.7259, 0.2846, 0.6763], ["N", "1a", 0.0155, 0.6435, 0.2801]], "relaxed_in": "r²SCAN+rVV10", "starting_structure": "a measured one from the Crystallography Open Database"}, "values": {"refractive_index_at_long_wavelengths": 1.64, "electronic_permittivity": 2.68, "refractive_index_at_589_nm": 1.66, "refractive_index_at_589_nm_by_polarisation": {"at 48° from c": 1.54, "at 35° from a": 1.72, "at 25° from b": 1.73}, "birefringence_at_long_wavelengths": 0.172, "birefringence_at_589_nm": 0.192, "abbe_number": 31, "onset_of_direct_absorption_at_1_per_μm_eV": 4.35, "onset_above_band_gap_eV": 0.01, "onset_of_direct_absorption_at_10_per_μm_eV": 4.78, "direct_absorption_at_589_nm_per_μm": 0, "efficiency_of_an_ideal_solar_cell_0.5_μm_thick_by_direct_absorption_percent": 0.0}, "ground_state": {"method": "r²SCAN+rVV10", "program": "dft", "energy_above_hull_meV_per_atom": 170, "magnetic_order": "none"}, "notes_on_the_results": {"notes": ["Every transition is moved up by 0.92 eV, which makes the least direct gap 4.35 eV, as in HSE06. That is also its band gap, to within 0.02 eV.", "The transition across r²SCAN+rVV10's least direct gap, at the zone-boundary point k = (0.5, 0.5, 0.5), is weak: its Kane energy 2|p|²/m is 0.28 eV, as a mean over polarisations. The first transition at that point whose mean Kane energy is 1 eV or more lies 0.44 eV higher.", "Some polarisation reaches 1 per μm at 4.35 eV, and at 5.00 eV all of them do, a spread of 0.66 eV. The first polarisation lies at 41° from b and the last at 52° from a, 73° apart.", "Up to 11 eV, the mean ε₂, smoothed by 0.1 eV, has 6 peaks, of which the lowest in energy and the most prominent are 1.4 at 4.9 eV, 3.3 at 5.7 eV, 1.9 at 7.5 eV and 1.4 at 9.7 eV.", "The remaining notes are on the crystal's structure and ground state.", "The crystal's relaxation moved far from the starting structure.", "Its volume ends 9% smaller and its cell's c ends 7% shorter than in the measured structure from which it began. The calculation leaves out thermal and zero-point expansion."]}, "run_times": {"this_property": ["HSE06 single point with band energies (53 atoms, 12 k-points, bands at 4 k-points): 39 s on 16 vCPUs (Intel Xeon).", "r²SCAN+rVV10 single point with independent-particle optics (53 atoms, 48 k-points, 197 bands, k·p interpolation between the k-points): 70 s on 16 vCPUs (Intel Xeon).", "r²SCAN+rVV10 single point with independent-particle optics (53 atoms, 48 k-points, 1 k-point for the optics, 72 empty bands): 72 s on 16 vCPUs (Intel Xeon).", "Together these used 48 vCPU-minutes."]}}